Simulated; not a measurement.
{"film": "amorphous In–Ga–Zn oxide (In:Ga:Zn = 1:2:1)", "defect": "one added H", "method": "Plane-wave PAW DFT in VASP 6.6.1, with the potentials In_d, Ga_d_GW, Zn, O and H, at 450 eV, in a periodic amorphous cell of about 72 metal atoms, made self-consistent at the one k-point (¼, ¼, ¼). Each run begins with a rough one in PBEsol, which in a charged cell gives a BRMIX warning, as it starts from neutral atoms. Every run is a single point at a structure that r²SCAN relaxed in our DFT code, in a cell that a learned potential had quenched. A defect's structure is a minimum from a search about one site. It needn't be the lowest there, nor its charge the stable one. The cell has one defect for about 100 O, and a uniform background cancels any charge. Its O are matched to the perfect film's by the least movement, which also names any vacant site, and a distance from the defect is from the nearest of that site and its H. r²SCAN and LAK are meta-GGAs, and HSE06 is a screened hybrid. A shift is a core electron's binding energy, as XPS sees it, less its element's mean in the perfect cell. An initial-state shift has no hole, and is that of the depth of r²SCAN's 1s level, for the metals too. A shift with the hole comes from the cost in total energy of taking an electron from one atom's O 1s, In 3d, Ga 2p or Zn 2p shell and out of the cell, while the valence electrons relax, without spin, and the atoms and the other core electrons are held. That cost less the 1s level's depth is set against its mean over eight O, or two atoms of that metal, drawn at random from the perfect cell, and the difference is added to the initial-state shift. A defect's cell is aligned with the perfect one on the levels of the half of the atoms that lie furthest from the defect. The atoms described are any hydroxyl's O, the nearest metal to any H on metal and, where electrons are trapped, the nearby metal or pair of metals whose spheres gain most s electrons in r²SCAN. Beside an H, those must also match the metals that hold the electrons in our DFT code. If that leaves no O or no metal, the most changed one is added, which is that within 4 Å whose 1s level the defect moves most, up or down. In, Ga and Zn count as bonded to O within 2.65, 2.35 and 2.5 Å, and to H within 2.45, 2.2 and 2.25, and H to O within 1.3.", "film's_making": "The film is modelled by 8 cubic, periodic and stoichiometric cells of 171 atoms, with no surface and no hydrogen of their own. A learned potential cooled each from a melt, at 10 K/ps from 1,900 to 700 K, at no pressure. r²SCAN relaxed the cells to zero pressure, though a cube keeps a shear stress of about 1 GPa, and aged them: it put a vacancy (neutral, and +2) or a proton at each O, or a hydride beside each metal atom, relaxed, undid that and relaxed again, and kept any form that was over 0.04 eV lower with no O–O or metal–metal bond. A wider search can still find lower ones. A sputtered or ALD film isn't made so, and its structure may differ.", "known_errors": "An initial-state shift can have the wrong sign beside a defect: in our first 450 or so defects, r²SCAN's hole added 0.4 to 1.0 eV at a hydroxyl, and took 0.3 to 1.0 eV from a metal with trapped electrons, 0.2 ± 0.1 from a hydride's metal and 0.1 ± 0.2 from an O beside a vacancy. Beside a charged defect that was alone, with no free carriers, the shifts would be roughly 0.2 eV higher for each positive charge and lower for each negative one, which can be 100% of them, and that isn't added. The few drawn atoms leave the zero of the shifts with a hole unsure by about 0.04 eV, or 8% of a shift of 0.5 eV. In five defects' cells, a cutoff of 600 eV or four k-points moved r²SCAN's shifts by at most 0.01 eV, or 2% of their mean size. Between gases, such shifts were within about 5% of those of PySCF with all electrons, though each metal had only two or three gases. No larger cell was tried, and no second code has repeated a film.", "lab_check": "Against hydroxyls' measured O 1s shifts in eight crystalline hydroxides and oxyhydroxides, r²SCAN's were 14% (0.16 eV) off on average, mostly too small, which passes our bar of 25%. LAK's and HSE06's were 12% off. In amorphous InGaZnO₄, ZnGa₂O₄ and ZnAl₂O₄, seven separations of O 1s from a metal's line, less the same in that metal's own oxide, were 92% (0.23 eV) off in r²SCAN, which misses that bar, though the sources themselves scatter by 0.1 to 0.3 eV. The shifts of metal–metal bonds in GaSe and InSe had the right sign and were 33% too small, but are too few for a test. No shift at a vacancy or a hydride was checked.", "series": "XPS shifts: added H atoms in amorphous In–Ga–Zn oxide (In:Ga:Zn = 1:2:1)", "cell": {"name": "cell 8, site 91", "atoms_with_no_defect": "In18 Ga36 Zn18 O99", "side_Å": 12.93, "film's_density_g/cm³": 5.66}, "charge": "−1", "hydrogen_is": "a hydroxyl", "atoms_within_4_Å_of_the_defect_or_described_below,_by_their_numbers_in_this_cell,_xyz_in_Å": "H 171: 0.00 0.00 0.00; O 103: 0.85 -0.44 0.16; O 94: -1.74 1.29 0.57; Ga 52: 0.93 -2.23 -0.46; O 91: 1.05 2.11 -1.33; In 15: 1.67 0.34 2.12; O 114: -0.24 0.52 2.92; In 6: 2.62 0.87 -1.21; O 134: 1.01 2.41 1.59; Ga 53: -0.86 2.12 2.05; Zn 55: -0.33 1.75 -2.55; O 167: 0.93 -1.92 -2.31; O 110: -0.62 -3.17 -0.16; Ga 46: -3.07 0.07 1.11; O 97: -1.50 0.13 -2.95; O 76: 3.38 0.47 0.75; Zn 56: 0.55 3.45 -0.09; O 124: -0.23 -2.67 2.45; O 125: 2.44 -2.87 0.35; Ga 37: -2.38 2.96 -0.29; O 146: -3.72 -0.86 -0.36; Zn 69: -1.12 -1.23 3.52; Zn 63: -0.64 -1.60 -3.53; O 154: -2.80 -0.90 2.63; Zn 67: -0.61 -1.79 5.93", "about_this_form": ["In r²SCAN this form's highest filled level lies over the conduction edge or within 0.3 eV of it, so in a larger cell the band may take its electrons.", "Its H is bonded as at charge +1, and metals nearby trap the two further electrons. Except in Ga-rich films with no In, such forms nearly always lie over their site's form at +1 in HSE06, even with the Fermi level at the conduction edge."], "atoms": [{"line": "O 1s of atom 103", "is": "a hydroxyl's O", "neighbours_(and_how_many_O_each_metal_has)": "Ga at 1.90 Å (4 O), In at 2.27 Å (6 O), In at 2.60 Å (6 O); H at 0.973 Å", "from_the_defect_Å": 0.97, "in_the_perfect_film": "Ga at 1.82 Å (4 O), Zn at 2.03 Å (4 O), In at 2.11 Å (6 O)", "moved_from_there_Å": 0.72, "initial-state_shift_in_r²SCAN_eV": 1.12, "of_which_the_change_from_the_perfect_film_eV": 1.79, "shift_with_the_hole_eV": {"r²SCAN": 1.85, "LAK": 1.99, "HSE06": 1.87}}, {"line": "Zn 2p of atom 67", "is": "a metal with a share of the trapped electrons", "neighbours": "O at 2.00, 2.06 and 2.16 Å; nearest metal Zn at 2.53 Å", "from_the_defect_Å": 6.23, "in_the_perfect_film": "O at 1.96, 1.96, 2.01 and 2.13 Å; nearest metal Ga at 2.98 Å", "moved_from_there_Å": 1.24, "s_electrons_gained_in_r²SCAN": 0.08, "initial-state_shift_in_r²SCAN_eV": 0.23, "of_which_the_change_from_the_perfect_film_eV": 0.01, "shift_with_the_hole_eV": {"r²SCAN": -0.44, "LAK": -0.49, "HSE06": -0.54}}, {"line": "Zn 2p of atom 69", "is": "a metal with a share of the trapped electrons", "neighbours": "O at 1.93, 2.00 and 2.05 Å; nearest metal Zn at 2.53 Å", "from_the_defect_Å": 3.89, "in_the_perfect_film": "O at 1.90, 1.91, 2.00 and 2.03 Å; nearest metal Ga at 2.89 Å", "moved_from_there_Å": 1.37, "s_electrons_gained_in_r²SCAN": 0.07, "initial-state_shift_in_r²SCAN_eV": 0.16, "of_which_the_change_from_the_perfect_film_eV": 0.52, "shift_with_the_hole_eV": {"r²SCAN": -0.59, "LAK": -0.68, "HSE06": -0.7}}], "other_atoms_within_4_Å": {"columns": "the atom (and its neighbours), its distance from the defect in Å, its initial-state shift in r²SCAN, and the change in that from the perfect film, in eV", "rows": ["O 94 (Ga3) 2.24 0.29 0.20", "Ga 52 (4 O) 2.46 0.27 0.53", "O 91 (InZn2) 2.71 -0.40 -0.13", "In 15 (6 O) 2.73 -0.14 0.29", "O 114 (In2GaZn) 2.97 -0.32 -0.13", "In 6 (6 O, was 5 O) 3.02 0.23 -0.08", "O 134 (In2GaZn) 3.06 0.03 0.01", "Ga 53 (5 O) 3.08 -0.09 -0.01", "Zn 55 (4 O) 3.11 -0.08 0.01", "O 167 (Ga2Zn) 3.14 0.06 -0.06", "O 110 (Ga3) 3.23 0.27 0.24", "Ga 46 (4 O) 3.27 -0.12 0.18", "O 97 (InGaZn2) 3.31 0.14 -0.05", "O 76 (In3Zn) 3.49 0.23 -0.06", "Zn 56 (4 O) 3.50 0.01 0.01", "O 124 (Ga2Zn) 3.64 -0.27 0.06", "O 125 (InGa2) 3.78 0.15 0.19", "Ga 37 (5 O) 3.81 -0.26 0.12", "O 146 (InGa2) 3.83 0.18 0.02", "Zn 63 (4 O) 3.93 -0.01 -0.12", "O 154 (Ga2Zn) 3.94 -0.30 -0.05"]}, "initial-state_shifts_in_r²SCAN_of_the_cell's_98_O_other_than_a_hydroxyl's": {"mean_change_from_the_perfect_film_of_the_12_within_4_Å_eV": 0.02, "greatest_eV": {"here": 0.95, "at_the_same_sites_in_the_perfect_film": 0.93}, "number_over_+0.8_eV": {"here": 1, "at_the_same_sites_in_the_perfect_film": 1}}, "rough_addition_to_the_shifts_beside_the_defect_if_it_were_alone,_with_no_background_or_free_carriers,_as_a_point_charge_in_the_film's_calculated_static_permittivity_eV": -0.22, "mean_seconds_for_one_hole_on_16_vCPUs,_with_the_last_two_starting_from_r²SCAN's_orbitals": {"the start in PBEsol": 286, "r²SCAN": 504, "LAK": 534, "HSE06": 3178}, "run_times": ["r²SCAN ground state, with core levels and field gradients, in VASP, 2 runs (171 to 172 atoms): 720 to 755 s each on 16 vCPUs (AMD EPYC, Intel Xeon).", "single points with a core hole in r²SCAN, then LAK, then HSE06, in VASP, 3 runs (172 atoms): 3,968 to 5,423 s each on 16 vCPUs (AMD EPYC, Intel Xeon).", "LAK ground state, with core levels and field gradients, in VASP (172 atoms): 807 s on 16 vCPUs (Intel Xeon).", "HSE06 ground state, with core levels and field gradients, in VASP (172 atoms): 3,441 s on 16 vCPUs (AMD EPYC)."]}